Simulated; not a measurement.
{"formula": "PbMnI4", "space_group": "C2/m", "property": "electric field gradients and quadrupole couplings", "method": {"name": "r²SCAN+U+rVV10 (U = 1.7 eV on Mn)", "program": "dft", "known_error": "In our tests on 74 crystals, none a known magnet or with a U, 83 quadrupole couplings lay typically 10% from the measured ones, but small ones can be far off, and in four salts with nearly degenerate d orbitals Fe's Mössbauer splittings were mostly 1.6 to 3 times too large."}, "notes": ["The gradients are for atoms at rest. Vzz is the tensor's principal value of largest size. A coupling is the size of eQVzz/h, for the isotope's tabulated quadrupole moment Q (Stone, IAEA, INDC(NDS)-0833, 2021). A site's number counts its element's sites in the structure's order.", "Spin–orbit coupling is left out, which can move the gradients at and beside Pb and I. In our tests it moved some heavy elements' by next to nothing, and Bi's in Bi₂Se₃ by over half.", "We haven't compared a gradient at Pb with measurement, so the known error doesn't cover it.", "The gradients are those of the magnetic state, whose order, uneven filling of the orbitals or slight distortion can give a site a gradient or an asymmetry that the structure's symmetry forbids. Where it makes a site's atoms differ, the largest is given. An NQR line leaves out the hyperfine field of that order, which would split it.", "The remaining notes are on the crystal's structure and ground state.", "In our tests on five chlorides and bromides, the gap in r²SCAN with a U was up to 1.5 eV too narrow.", "With spin–orbit coupling a gap in r²SCAN+U+rVV10 is usually too narrow, so it needn't be nearer the real one than the gap without.", "r²SCAN+U+rVV10 can choose the wrong magnetic order, or give one to a crystal that really has none."], "caution": "Some of these results are doubtful; see the notes after them.", "structure": {"cell": {"a": 15.674, "b": 4.316, "c": 7.731, "beta": 118}, "sites": [["Pb", "2a", 0, 0, 0], ["Mn", "2d", 0, 0.5, 0.5], ["I", "4i", 0.1228, 0, 0.7645], ["I", "4i", 0.3712, 0, 0.6772]], "relaxed_in": "r²SCAN+U+rVV10 (U = 1.7 eV on Mn)", "starting_structure": "a calculated one from the Alexandria database"}, "values": {"sites": {"Pb": {"Vzz_1e21_V_per_m2": -4.02, "asymmetry": 0.99}, "Mn": {"Vzz_1e21_V_per_m2": -0.86, "asymmetry": 0.7, "isotope": "55Mn", "quadrupole_coupling_size_MHz": 6.84, "highest_NQR_line_MHz": 1.9}, "I1": {"Vzz_1e21_V_per_m2": -6.64, "asymmetry": 0.47, "Vzz_axis": "at 54° to its shortest bond (to Mn)", "isotope": "127I", "quadrupole_coupling_size_MHz": 110, "highest_NQR_line_MHz": 31.8}, "I2": {"Vzz_1e21_V_per_m2": 7.32, "asymmetry": 0.49, "Vzz_axis": "at 53° to its shortest bond (to Mn)", "isotope": "127I", "quadrupole_coupling_size_MHz": 122, "highest_NQR_line_MHz": 35.0}}}, "ground_state": {"method": "r²SCAN+U+rVV10", "program": "dft", "energy_above_hull_meV_per_atom": 21, "magnetic_order": "antiferromagnetic"}, "notes_on_the_results": {"notes": ["By Löwdin's projections, I1's p orbital along the axis of Vzz holds 1.85 electrons, and the two across it 1.80 each on average; I2's p orbital along the axis of Vzz holds 1.74 electrons, and the two across it 1.79 each on average. These counts move charge from anions to cations, so they compare only between sites with like neighbours, and to about 0.03 electron. In our tests an imbalance of under 0.2 electron followed the gradient poorly.", "Where the asymmetry is near 1, Vzz's sign and axis say little."]}, "run_times": {"this_property": ["r²SCAN+U+rVV10 single point with electric field gradients (12 atoms, 120 k-points, spin-polarised): 39 s on 16 vCPUs (Intel Xeon).", "r²SCAN+U+rVV10 single point (12 atoms, 120 k-points, spin-polarised): 56 s on 16 vCPUs (Intel Xeon).", "Together these used 25 vCPU-minutes."]}}